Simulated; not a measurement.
{"formula": "Cs5BiMo4O16", "space_group": "C2/c", "property": "point defect", "of": {"defect": "Cs vacancy", "site": ["Cs", "8f", 0.121, 0.1879, 0.948]}, "method": {"name": "r²SCAN supercell at one k-point, searched from several starting structures in PBEsol, corrected for its size, and set against HSE06's band edges", "program": "VASP 6.6.1, with our DFT code for the band edges and the permittivity, and pydefect 0.10.1 for the correction"}, "notes": ["In such a compound of Bi and Mo, HSE06's gap may be too wide as well as too narrow, and the levels' depths err with it. The edges' error also passes into the formation energies of charged states, and of those with a shallow or localised carrier.", "The remaining notes are on the crystal's structure and ground state.", "With spin–orbit coupling a gap in r²SCAN is usually too narrow, so it needn't be nearer the real one than the gap without."], "caution": "Some of these results are doubtful; see the notes after them.", "values": {"host_band_gap_eV": 4.87, "stable_charges": null, "transition_levels": [{"charges": "0/-1", "above_valence_band_eV": null, "below_conduction_band_eV": null}], "formation_energy_with_fermi_level_at_valence_band_top_eV": {"0": null, "-1": 2.55}, "formation_energy_with_fermi_level_in_mid_gap_eV": 0.11, "growth_for_these_energies": {"favours_the_defect": "most", "chemical_potentials_from_elements_at_0_K_eV": {"Cs": -3.21}, "in_equilibrium_with": ["O₂ gas at 1000 K and 1 bar", "solid CsBiMo₂O₈ from the Materials Project", "solid Cs₂Mo₂O₇"]}, "opposite_growth": {"chemical_potentials_from_elements_at_0_K_eV": {"Cs": -2.37}, "in_equilibrium_with": ["elemental Bi", "solid Cs₂MoO₄ from the Materials Project"], "adds_to_formation_energy_eV": 0.84}}, "structure": {"cell": {"a": 8.393, "b": 25.449, "c": 10.475, "beta": 109.98}, "sites": [["Cs", "4e", 0, 0.0606, 0.25], ["Cs", "8f", 0.1106, 0.4405, 0.9434], ["Cs", "8f", 0.121, 0.1879, 0.948], ["Bi", "4e", 0, 0.3043, 0.25], ["Mo", "8f", 0.2094, 0.3122, 0.6386], ["Mo", "8f", 0.2247, 0.0725, 0.6468], ["O", "8f", 0.0027, 0.0753, 0.5799], ["O", "8f", 0.0268, 0.31, 0.4829], ["O", "8f", 0.1084, 0.1792, 0.4024], ["O", "8f", 0.1918, 0.363, 0.7453], ["O", "8f", 0.1893, 0.3658, 0.2648], ["O", "8f", 0.1996, 0.4388, 0.4862], ["O", "8f", 0.2119, 0.4809, 0.2419], ["O", "8f", 0.2284, 0.2511, 0.727]], "relaxed_in": "r²SCAN", "starting_structure": "a calculated one from the Materials Project"}, "ground_state": {"method": "r²SCAN", "program": "our DFT code", "energy_above_hull_meV_per_atom": 0, "magnetic_order": "none"}, "notes_on_the_results": {"notes": ["Charges from +1 to −1 were calculated, in a supercell of 104 atoms whose images lie 11.0 Å apart. There, at one mean-value k-point, away from Γ, VASP relaxed ten defect structures with PBEsol, and then, with r²SCAN, the best at each charge that the defect held. A relaxation stops, often at its first step in the second functional, once it is predicted to gain under 4 meV more in the first or 8 meV in the second, and that gain is counted. One that runs out of steps may have up to 50 meV left. The size correction (after Kumagai and Oba) uses a static permittivity of 7.6 to 14.1 by axis. Of three sites it is on the one that is lowest at a charge of −1, by 0.32 and 1.10 eV in PBEsol. Its other charges were started only there, and on another site its levels may differ.", "Aligned by the mean electrostatic potential, HSE06's valence-band top lies 0.55 eV below r²SCAN's, and its conduction-band bottom 0.30 eV above r²SCAN's, whose gap is 4.03 eV with the supercell's settings. These values leave out spin–orbit coupling, which narrows the ground state's gap by 0.45 eV. Unless it is said below, a deep level stays put while those edges move, so its depth changes by that edge's shift.", "The level (0/−1) isn't settled: at a charge of 0, the search for a trapped hole found only one that has at most a quarter of its orbital on any one atom, and whose depth this method can't give. Such a carrier can still be a small polaron that one atom shares with its neighbours. By r²SCAN or r²SCAN+rVV10, with the self-interaction taken out, most that we examined had over two thirds of their orbital on seven atoms.", "At a charge of −1, its 7 nearest O (at first 2.88 to 3.43 Å away) move about 0.1 Å outwards. At a charge of +1, its 7 nearest O (at first 2.88 to 3.43 Å away) move by up to 0.4 Å outwards and 0.1 Å inwards.", "At a charge of +1 at least one starting structure didn't settle, or rearranged the whole cell, and is left out.", "These further numbers aren't settled. A state at a charge of 0 isn't counted, since a carrier might trap itself more deeply. If it is counted, then by r²SCAN's own states, at +1, 0 and −1, the metastable (0/−1) lies 0.45 eV above the valence-band top. A carrier in a wide orbital is counted from its band edge there, and moves with it from r²SCAN to HSE06. The energy of a hole in a wide orbital depends on the cell. At its one k-point, the perfect crystal's highest filled level lies 0.00 eV below the valence-band top. At a charge of 0 the search for a trapped hole found one that is bound by 1.12 eV, but only 22% of it lies on its leading atom. The distortion that traps the hole costs 0.95 eV, so that its light would peak at 2.80 eV.", "At a charge of +1, but for the move of the valence-band top to HSE06's, holes are bound hardly more deeply than in the perfect crystal, if at all, and may lie on the host. So that charge isn't counted. With the Fermi level at the valence-band top, Bi on Cs's site and a distant vacancy of Bi together cost 3.3 eV less, so there this vacancy may turn into such a pair. Whether a charge more positive than 0 is stable isn't known, since that turns on an energy that this method can't give.", "These numbers aren't settled, and are only for information. The charges that came out stable are +1 and −1. With the Fermi level at the valence-band top, the formation energy came out at 0.48 eV at a charge of +1 and 2.30 eV or less at 0. A bound isn't a run's energy, but that of the next charge with a weakly bound carrier added. Counted from the valence-band top, the runs put the level (+1/−1) at 1.03 eV.", "O₂ is taken as no richer than at 1000 K and 1 bar, and all else is at 0 K. With the Fermi level less than 2.32 eV below the conduction-band bottom its energy is below zero, so it would form until it had pushed the Fermi level back.", "The remaining notes are on the crystal's structure and ground state.", "The ground state's band edges weren't searched for again with spin–orbit coupling, so its gap with that may be too wide.", "Without spin–orbit coupling, a wide gap in r²SCAN of an oxide of Bi is typically within about 10% of the measured edge of absorption."], "on_the_method": {"known_error": "This sort of defect wasn't checked systematically, but donors' levels deeper than 0.1 eV were 0.4 eV from measured ones on average, and anion vacancies' 0.6 eV; formation energies were 0.5 eV off for Schottky and Frenkel pairs, nearly all in halides, and a like calculation of neutral oxygen vacancies was 0.8 eV off."}}, "run_times": {"this_property": ["Our DFT code, r²SCAN single point (52 atoms, 10 k-points): 12 s on 16 vCPUs (AMD EPYC).", "Our DFT code, HSE06 single point with band energies (52 atoms, 6 k-points, bands at 1 k-point): 6.3 min on 32 vCPUs (Intel Xeon).", "Our DFT code, r²SCAN single point with band energies (52 atoms, 20 k-points, bands at 4 k-points): 53 s on 16 vCPUs (Intel Xeon).", "Our DFT code, r²SCAN DFPT Γ-point phonons, permittivity and Born charges with their ground state (52 atoms, 10 k-points, further k-points of its own for the field's response): 4.5 min on 16 vCPUs (AMD EPYC).", "pydefect, finite-size charge corrections, 20 runs: 2 to 4 s each on 4 vCPUs, summing to 54 s.", "Its runs, timed or not, include those on the perfect crystal, and any on an element, but not those behind its hull of competing phases."]}}